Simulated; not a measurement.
{"subject": "Diffusion of one Cu adatom on Cu(111) with a quarter monolayer of I", "series": ["Adatoms on Cu(111) with a quarter monolayer of I, in which the adatom changes", "Cu adatoms on Cu(111), with a quarter monolayer of an adsorbate, in which the adsorbate changes"], "substrate": "The cell has Cu₆₄I₄ and one adatom, in 10.07 × 10.07 Å at 60°, and is 23.6 Å high. It was cut from the fcc crystal (a = 3.561 Å in r²SCAN+rVV10), with close-packed rows along x, and its lowest 32 atoms are held. The added element's arrangement is a chosen model, p(2×2) and begun in the fcc hollows, and wasn't compared with others, such as mixed, clustered or misfitted ones. The clean slab was relaxed in each semilocal method, also from one random shake, which found nothing lower by over 0.02 eV. The lowest site's slab was also relaxed without its adatom. That found nothing lower in RPBE. It ended under that clean slab, by 0.04 eV in r²SCAN+rVV10 (with atoms moved by up to 1.5 Å) and 0.05 eV in PBEsol (with atoms moved by up to 1.5 Å). So there adsorption energies count from that reconstructed layer, which this cell's size may select, and whose arrangement the site may or may not share. The clean surface's other values, the changes from it and the names of places are of the first structure. No other reconstruction was tried, whatever the real face does.", "method": {"r²SCAN+rVV10": "Plane-wave PAW in the DFT code, with a cutoff of 450 eV (the middle of a smooth one), 3 × 3 k-points centred on Γ, Gaussian smearing of 0.15 eV extrapolated to zero, and a dipole correction. Sites and saddles were run without spin, unless a test of each found a lower magnetic state. Each site and saddle is converged to 0.03 eV/Å on DFT's own forces, and each saddle's DFT curvature along its path is negative or nearly zero, unless a doubt says otherwise. Forces had an SCF tolerance of 1e-6 eV an atom, which is looser than the default. Each energy had the default, and the program's search for lower electronic states. Its search took in a site that another search had found, and that proved lower in this method.", "PBEsol": "Converged in the same way at its own lattice constant (+0.1%), with a cutoff of 420 eV. Its points began at r²SCAN+rVV10's, and it had no search of its own for other sites or paths.", "RPBE": "Converged in the same way at its own lattice constant (+3.2%), with a cutoff of 420 eV. r²SCAN+rVV10's points didn't give its barriers, so it had a search of its own, from those paths.", "search": "The learned potential PET-MAD-S v1.6.0, corrected to this case's 85 r²SCAN+rVV10 points, proposed the structures. From 9 unlike places it found 11 sites and traced 38 paths between sites. Exchange with the surface's atoms isn't covered. Every energy here is DFT's, but which sites a saddle joins, and the stability of each point in other directions, rest on that corrected potential.", "left_out": "The energies have no zero-point or thermal part, and no spin–orbit coupling. The cell is neutral, and the surface has no defects but those named."}, "known_errors": ["No measurement on a strained, capped, alloyed or partly covered metal was compared. Against 87 measured barriers on flat faces, mostly of metals, r²SCAN+rVV10's median error is 26% (0.08 eV), more often too high than too low, which misses our mark of 20%. Between cases that share an adatom or a substrate and differ by over 0.1 eV, it has the right order in 169 of 186 pairs, with a mean error of 47% of the mean difference. The measurements have errors too, and those of different laboratories sometimes differ severalfold. On the 67 that all three have, the median errors are 25% in r²SCAN+rVV10, 26% in PBEsol and 19% in RPBE.", "Against 26 measured adsorption energies of metal atoms, nearly all on metals, r²SCAN+rVV10's median error is 26% (0.53 eV; always guessing the measured median gives 15%), and it binds too strongly in 21. That misses our mark of 10%.", "A harder search from other starts, begun on another potential, was made for 24 random cases of this sort. It changed none of 31 barriers by over 0.03 eV, and 2 more had a value in only one of the searches. Rearranged structures are only met by chance, and it met one over 0.1 eV below the usual search's lowest in 1 of those cases. In one its lowest site was 1.6 eV (20%) higher.", "In 15 random cases on flat metals, two more layers with a finer k-mesh and more vacuum changed barriers by a mean of 0.01 eV (2% of their mean size) and at most 0.03 eV, and adsorption energies by a mean of 0.04 eV (1% or less of their mean size) and at most 0.14 eV. In 1 case the larger cell gave no barrier. In one more the two cells' lowest sites were unlike structures, 2.8 eV apart.", "In 11 random cases on flat metals, a wider cell changed barriers by a mean of 0.01 eV (3% of their mean size) and at most 0.07 eV, and adsorption energies by a mean of 0.04 eV (1% of their mean size) and at most 0.11 eV. In one more the two cells' lowest sites were unlike structures, 1.1 eV apart."], "meanings": "An adsorption energy is from the clean slab and the free atom, and is negative where the atom binds. A barrier for hopping is the highest saddle on the lowest route that was found from the adatom's lowest site to a copy of it, less that site's energy. A structure counts as rearranged, and not as a site, if an atom of the slab has left its place, or if the adatom lies over 2 Å below where it would touch the slab from above (by covalent radii). The capping I isn't counted in that height, so a site may lie between the caps or under them. At a site the I may have moved to the next hollow, but not off the slab.", "energies_eV": {"barrier for hopping, in the easiest direction": {"r²SCAN+rVV10": 0.135, "PBEsol": 0.161, "RPBE": 0.121}, "adsorption energy": {"r²SCAN+rVV10": -3.57, "PBEsol": -3.552, "RPBE": -2.619}}, "agreement_between_methods": ["The barrier for hopping spans 0.040 eV among these 3 methods, or 29% of their mean size.", "The adsorption energy spans 0.951 eV among these 3 methods, or 29% of their mean size.", "They agree on the sign of each energy that more than one of them gives."], "rates_per_second": {"about": "At 25, 100, 250 and 400 °C, for crossing one copy of that saddle from the site that its barrier counts from, by transition-state theory with no tunnelling or recrossing. The prefactors haven't been checked against measurements, and an error of 0.1 eV in a barrier changes a rate 49-fold at 25 °C and 5.6-fold at 400 °C.", "hopping, in the easiest direction": {"prefactor": "6.2e12, 7.8e12, 1.1e13, 1.4e13 (assumed to be kT/h, so these rates may be tenfold off or more)", "note": "The barrier is under 3 kT from 250 °C in r²SCAN+rVV10 and RPBE, and from 400 °C in PBEsol. The motion is then no longer by separate hops, and the rate is only a scale.", "r²SCAN+rVV10": "3.2e10, 1.2e11, 5.5e11, 1.4e12", "PBEsol": "1.2e10, 5.2e10, 3.1e11, 8.7e11", "RPBE": "5.6e10, 1.8e11, 7.4e11, 1.7e12", "fastest_over_slowest": "4.7, 3.5, 2.4, 2"}}, "routes_in_r²SCAN+rVV10": {"barrier for hopping, in the easiest direction": "Routes of this height span the whole plane. On the corrected potential one of them has 11 moves, of 1.4, 0.1, 1.4, 0.1, 1.4, 1.1, 0.4, 0.4, 1.1, 1.4 and 0.1 Å, and advances by (5.1, 0.0) Å. A move of under 0.3 Å is the surface's own rearrangement, such as a dimer's flip. At its highest saddle it is mostly the surface's atoms that move."}, "sites_and_saddles_in_r²SCAN+rVV10": {"lowest site": {"nearest_neighbours_A": "3 Cu at 2.49, 3 I at 2.66", "height_over_the_clean_slab's_outermost_atom_A": -0.27, "most_displaced_atom_of_the_slab": "I, by 1.75 Å, with its neighbours 1 Cu at 2.66, 1 Cu at 2.70, 1 Cu at 2.87, 1 Cu at 2.88 Å", "adatom's_Bader_charge_e": 0.32, "adatom's_Hirshfeld_moment_muB": 0.0, "change_in_the_work_function_eV": -0.11, "atoms_around_the_adatom_A": "Cu 0.00 0.00 0.00; Cu -1.26 -0.73 -2.02; Cu 0.01 1.46 -2.02; Cu 1.27 -0.73 -2.02; I 2.27 -1.31 0.43; I -0.02 2.62 0.42; I -2.27 -1.31 0.42; Cu -2.51 1.45 -2.02; Cu 0.01 -2.91 -2.02; Cu 2.52 1.45 -2.02"}, "saddle of the hop": {"energy_over_the_lowest_site_eV": 0.135, "nearest_neighbours_A": "1 Cu at 2.42, 1 Cu at 2.47, 1 I at 2.49, 1 Cu at 2.50, 1 I at 2.52", "height_over_the_clean_slab's_outermost_atom_A": -0.32, "most_displaced_atom_of_the_slab": "I, by 1.35 Å, with its neighbours 2 Cu at 2.65, 1 Cu at 2.72 Å", "adatom's_Bader_charge_e": 0.28, "adatom's_Hirshfeld_moment_muB": 0.0, "change_in_the_work_function_eV": -0.08, "adatom's_rough_share_of_the_motion_along_the_path": 0.01, "atoms_around_the_adatom_A": "Cu 0.00 0.00 0.00; Cu 0.10 1.38 -1.99; Cu -1.17 -0.83 -2.01; I 0.88 -2.25 0.62; Cu 1.36 -0.83 -1.93; I -1.30 2.08 0.56; Cu -2.42 1.36 -1.88; Cu 2.59 1.33 -1.90; Cu 0.10 -3.00 -1.88; I 3.25 2.45 0.37; Cu -1.16 3.54 -1.89; Cu -3.66 -0.81 -1.90"}, "other site 1": {"energy_over_the_lowest_site_eV": 0.02, "nearest_neighbours_A": "2 Cu at 2.45, 1 Cu at 2.49, 2 I at 2.51", "height_over_the_clean_slab's_outermost_atom_A": -0.31, "most_displaced_atom_of_the_slab": "I, by 1.58 Å, with its neighbours 1 Cu at 2.51, 1 Cu at 2.80, 1 Cu at 2.91, 1 Cu at 2.92 Å", "adatom's_Hirshfeld_moment_muB": 0.0, "change_in_the_work_function_eV": -0.12, "atoms_around_the_adatom_A": "Cu 0.00 0.00 0.00; Cu 1.24 0.75 -1.98; Cu -0.03 -1.45 -1.98; Cu -1.29 0.74 -2.00; I 1.09 2.20 0.54; I -1.36 -2.05 0.54; Cu 2.46 -1.42 -1.90; Cu -0.03 2.93 -1.91; Cu -2.55 -1.44 -1.91; Cu -0.03 0.02 -3.99"}, "other site 2": {"energy_over_the_lowest_site_eV": 0.041, "place": "an hcp hollow (above an atom of the second layer)", "nearest_neighbours_A": "2 Cu at 2.49, 1 Cu at 2.50, 3 I at 2.65", "height_over_the_clean_slab's_outermost_atom_A": -0.26, "most_displaced_atom_of_the_slab": "I, by 0.34 Å", "adatom's_Bader_charge_e": 0.32, "adatom's_Hirshfeld_moment_muB": 0.0, "change_in_the_work_function_eV": -0.11, "atoms_around_the_adatom_A": "Cu 0.00 0.00 0.00; Cu 1.26 0.73 -2.02; Cu 0.00 -1.46 -2.02; Cu -1.27 0.73 -2.02; I -2.26 1.31 0.42; I 2.27 1.31 0.42; I 0.01 -2.62 0.42; Cu 2.52 -1.46 -2.05; Cu 0.00 2.91 -2.05; Cu -2.53 -1.46 -2.05; Cu 0.00 0.00 -4.02"}, "other site 3": {"energy_over_the_lowest_site_eV": 0.067, "place": "an fcc hollow (above no atom of the second layer)", "nearest_neighbours_A": "1 Cu at 2.44, 1 Cu at 2.45, 1 Cu at 2.49, 2 I at 2.51", "height_over_the_clean_slab's_outermost_atom_A": -0.33, "most_displaced_atom_of_the_slab": "I, by 0.31 Å", "adatom's_Bader_charge_e": 0.28, "adatom's_Hirshfeld_moment_muB": 0.0, "change_in_the_work_function_eV": -0.12, "atoms_around_the_adatom_A": "Cu 0.00 0.00 0.00; Cu 0.02 1.46 -1.96; Cu -1.26 -0.75 -1.96; Cu 1.28 -0.75 -2.00; I 1.38 2.01 0.57; I -1.06 -2.20 0.57; Cu -2.47 1.42 -1.88; Cu 2.53 1.44 -1.88; Cu 0.01 -2.93 -1.88; Cu -1.25 0.71 -3.94"}}, "in_the_other_searches": {"RPBE": {"lowest site": {"nearest_neighbours_A": "2 I at 2.53, 2 Cu at 2.56, 1 Cu at 2.58", "size_of_the_adatom's_moment_muB": 0.0}, "saddle of the easiest hop": {"place": "0.2 Å from a bridge", "nearest_neighbours_A": "1 Cu at 2.51, 1 Cu at 2.52, 2 I at 2.57, 1 Cu at 2.78", "size_of_the_adatom's_moment_muB": 0.0}}}, "clean_surface": {"work_function_eV": {"r²SCAN+rVV10": 4.79, "PBEsol": 4.62, "RPBE": 4.7}}, "free_atom": {"moment_muB": {"r²SCAN+rVV10": 1.0, "PBEsol": 1.0, "RPBE": 1.0}}, "run_times": ["r²SCAN+rVV10 relaxation of a bulk metal in the DFT code (1 atoms): 8 s on 8 vCPUs (AMD EPYC).", "r²SCAN+rVV10 relaxation of a clean slab (68 atoms): 356 s on 16 vCPUs (AMD EPYC).", "search for sites and paths on the learned potential PET-MAD-S v1.6.0 (69 atoms): 701 s on 8 vCPUs (Intel Xeon).", "r²SCAN+rVV10 single points that steer the search in the DFT code, 5 runs (69 atoms): 66 to 170 s each on 16 vCPUs (AMD EPYC, Intel Xeon 6975P-C).", "search for sites and paths on the learned potential PET-MAD-S v1.6.0, corrected to the DFT points so far, 6 runs (69 atoms): 279 to 3,656 s each on 8 vCPUs (AMD EPYC, Intel Xeon).", "r²SCAN+rVV10 points that settle a minimum, and its search for lower states, in the DFT code, 2 runs (69 atoms): 574 to 809 s each on 16 vCPUs (AMD EPYC, Intel Xeon).", "r²SCAN+rVV10 points that settle a saddle, and its search for lower states, in the DFT code, 3 runs (69 atoms): 510 to 2,176 s each on 16 vCPUs (AMD EPYC, Intel Xeon, Intel Xeon 6975P-C).", "r²SCAN+rVV10 single point of a clean slab, with the search for lower states, in the DFT code (68 atoms): 346 s on 16 vCPUs (AMD EPYC).", "r²SCAN+rVV10 states of a free atom in the DFT code (1 atoms): 31 s on 8 vCPUs (AMD EPYC).", "r²SCAN+rVV10 single points for the adatom's vibrations in the DFT code, 2 runs (69 atoms): 168 to 278 s each on 16 vCPUs (AMD EPYC).", "PBEsol relaxation of a bulk metal in the DFT code (1 atoms): 7 s on 8 vCPUs (AMD EPYC).", "PBEsol relaxation of a clean slab, 2 runs (68 atoms): 26 to 322 s each on 16 vCPUs (AMD EPYC).", "PBEsol single point of a clean slab, with the search for lower states, in the DFT code (68 atoms): 230 s on 16 vCPUs (AMD EPYC).", "PBEsol states of a free atom in the DFT code (1 atoms): 11 s on 8 vCPUs (AMD EPYC).", "PBEsol points that settle a minimum, and its search for lower states, in the DFT code, 2 runs (69 atoms): 363 to 418 s each on 16 vCPUs (AMD EPYC, AMD EPYC 9755).", "PBEsol points that settle a saddle, and its search for lower states, in the DFT code, 3 runs (69 atoms): 326 to 572 s each on 16 vCPUs (AMD EPYC, Intel Xeon).", "RPBE relaxation of a bulk metal in the DFT code (1 atoms): 6 s on 8 vCPUs (AMD EPYC).", "RPBE relaxation of a clean slab, 2 runs (68 atoms): 28 to 236 s each on 16 vCPUs (AMD EPYC).", "RPBE single point of a clean slab, with the search for lower states, in the DFT code (68 atoms): 294 s on 16 vCPUs (AMD EPYC).", "RPBE states of a free atom in the DFT code (1 atoms): 11 s on 8 vCPUs (AMD EPYC).", "RPBE points that settle a minimum, and its search for lower states, in the DFT code, 9 runs (69 atoms): 227 to 1,056 s each on 16 vCPUs (AMD EPYC, AMD EPYC 9755, Intel Xeon, Intel Xeon 6975P-C).", "RPBE points that settle a saddle, and its search for lower states, in the DFT code, 20 runs (69 atoms): 238 to 933 s each on 16 vCPUs (AMD EPYC, AMD EPYC 9755, Intel Xeon, Intel Xeon 6975P-C).", "RPBE single points that steer the search in the DFT code, 24 runs (69 atoms): 49 to 562 s each on 16 vCPUs (AMD EPYC, AMD EPYC 9755, Intel Xeon, Intel Xeon 6975P-C, Intel Xeon Platinum 8375C).", "search for sites and paths on the learned potential PET-MAD-S v1.6.0, corrected to the DFT points so far, 25 runs (69 atoms): 696 to 5,476 s each on 16 vCPUs (AMD EPYC, Intel Xeon).", "r²SCAN+rVV10 points that settle a minimum, and its search for lower states, in the DFT code, 4 runs (69 atoms): 43 to 55 s each on one H100.", "PBEsol points that settle a minimum, and its search for lower states, in the DFT code, 3 runs (69 atoms): 29 to 43 s each on one H100.", "r²SCAN+rVV10 single points that steer the search in the DFT code, 10 runs (69 atoms): 10 to 24 s each on one H100.", "r²SCAN+rVV10 points that settle a saddle, and its search for lower states, in the DFT code, 6 runs (69 atoms): 41 to 60 s each on one H100.", "PBEsol points that settle a saddle, and its search for lower states, in the DFT code, 3 runs (69 atoms): 36 to 51 s each on one H100.", "RPBE points that settle a minimum, and its search for lower states, in the DFT code, 6 runs (69 atoms): 31 to 56 s each on one H100.", "RPBE points that settle a saddle, and its search for lower states, in the DFT code, 11 runs (69 atoms): 30 to 70 s each on one H100.", "RPBE single points that steer the search in the DFT code, 20 runs (69 atoms): 9 to 19 s each on one H100.", "r²SCAN+rVV10 relaxation of a clean slab (68 atoms): 14 s on one H100.", "r²SCAN+rVV10 single point of a clean slab, with the search for lower states, in the DFT code (68 atoms): 27 s on one H100.", "PBEsol relaxation of a clean slab (68 atoms): 18 s on one H100.", "PBEsol single point of a clean slab, with the search for lower states, in the DFT code (68 atoms): 27 s on one H100.", "RPBE relaxation of a clean slab (68 atoms): 14 s on one H100.", "RPBE single point of a clean slab, with the search for lower states, in the DFT code (68 atoms): 27 s on one H100."]}